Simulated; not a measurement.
{"formula": "Na2Li2NpO4", "space_group": "C2/m", "property": "Bader charges", "method": {"name": "r²SCAN+U (U = 1 eV on Np), with Bader's analysis of the density", "program": "our DFT code", "known_error": "In our tests on over 100 crystals, our DFT code's and VASP's mean charges of an element differed by 0.01 e in the median, and by about 0.3 e at most, in perchlorates, where our DFT code's match a calculation with all the electrons."}, "notes": ["Sites are numbered by element in the order of the structure's list, and are given only where an element's atoms differ by 0.05 e or more.", "A Bader charge is not an oxidation state: in a salt it's usually smaller, and in an alloy it also counts how the atoms share the space.", "Our own script averages the atoms' charges, and gives any maximum of the density on a bond between two like atoms of a non-metal or metalloid to those atoms.", "The values leave out spin–orbit coupling.", "The remaining notes are on the crystal's structure and ground state.", "The ground state's moments on neptunium are the spins alone, without the orbital moments that spin–orbit coupling brings. The real moments on neptunium, and their order, may be quite different, or they may vanish.", "With spin–orbit coupling a gap in r²SCAN+U is usually too narrow, so it needn't be nearer the real one than the gap without.", "r²SCAN+U can choose the wrong magnetic order, or give one to a crystal that really has none."], "values": {"mean_charges_e": {"Na": 0.87, "Li": 0.88, "Np": 2.36, "O": -1.46}, "charges_of_unlike_sites_e": {"O1": -1.5, "O2": -1.43}, "mean_basin_volumes_Å3": {"Na": 9.3, "Li": 3.2, "Np": 16.5, "O": 19.3}}, "structure": {"cell": {"a": 11.121, "b": 3.416, "c": 7.978, "beta": 127.6}, "sites": [["Na", "4i", 0.1732, 0, 0.7783], ["Li", "4i", 0.3428, 0, 0.6126], ["Np", "2a", 0, 0, 0], ["O", "4i", 0.2208, 0, 0.3133], ["O", "4i", 0.4359, 0, 0.1242]], "relaxed_in": "r²SCAN+U (U = 1 eV on Np)", "starting_structure": "a calculated one from the Alexandria database"}, "ground_state": {"method": "r²SCAN+U", "program": "our DFT code", "energy_above_hull_meV_per_atom": 35, "magnetic_order": "antiferromagnetic"}, "run_times": {"this_property": ["Our DFT code, r²SCAN+U single point with Bader charges (18 atoms, 192 k-points, spin-polarised): 2.2 min on 16 vCPUs (Intel Xeon)."]}}